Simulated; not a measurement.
{"formula": "Ta2P", "space_group": "Pnnm", "property": "surface energy and work function", "of": {"face": "(1 1 0)", "terminations": ["Ta2P, with Ta at 0.31 Å beneath it as cut", "P, with Ta at 0.75 Å beneath it as cut"]}, "method": {"name": "r²SCAN on a slab", "program": "dft", "known_error": "In our r²SCAN tests, work functions were 0.2 eV too low on average and up to 0.7 (37 faces of 16 crystals), and five elements' mean surface energies within 21% of measurement; compounds' are untested."}, "notes": ["The surface stress is rough: in our test on one face of a metal, it went from 0.8 to 1.9 N/m with the mesh and the thickness.", "The cut breaks 30.2 Ta–Ta (2.91 to 3.45 Å) and 25.4 Ta–P (2.48 to 2.73 Å) bonds per nm², for the two new faces together.", "The slab's two sides differ, so its energy and stress are their means, and any pair of numbers is in the order of the terminations.", "The slab is bare and stoichiometric. A learned potential (PET-OMat) chose its cut and starting positions, from which r²SCAN relaxed it, with its middle held. A reconstruction may have been missed, and no other thickness was tried.", "The values leave out spin–orbit coupling."], "structure": {"cell": {"a": 11.572, "b": 14.433, "c": 3.406}, "sites": [["Ta", "4g", 0.0294, 0.1098, 0], ["Ta", "4g", 0.088, 0.5798, 0], ["Ta", "4g", 0.3049, 0.7055, 0], ["Ta", "4g", 0.3487, 0.4774, 0], ["Ta", "4g", 0.3788, 0.9228, 0], ["Ta", "4g", 0.4201, 0.2451, 0], ["P", "4g", 0.076, 0.2951, 0], ["P", "4g", 0.1851, 0.8486, 0], ["P", "4g", 0.2548, 0.084, 0]], "relaxed_in": "r²SCAN", "starting_structure": "a calculated one from the Materials Project", "slab": {"atoms": 72, "thickness_A": 18.1, "surface_cell": {"a": 3.41, "b": 18.5, "gamma": 90.0}}}, "values": {"mean_surface_energy_J_per_m2": 2.44, "work_function_eV": [4.48, 4.26], "mean_tensile_surface_stress_averaged_over_directions_N_per_m": 2.2, "outer_atoms_move_out_from_slab_middle_A": [{"Ta": -0.23, "P": 0.04}, {"P": -0.09}]}, "ground_state": {"method": "r²SCAN", "program": "dft", "energy_above_hull_meV_per_atom": 0, "magnetic_order": "none"}, "notes_on_the_results": {"notes": ["Another cut of this face gives 2.57 J/m², as the mean of its two sides."]}, "run_times": {"this_property": ["The learned potential PET-OMat, first guess at the structure, which DFT may not use (36 atoms): 8 s on 4 vCPUs (AMD EPYC).", "The learned potential PET-OMat, screening and relaxations of candidate slabs, 4 runs: from 49 s (at most 112 atoms, 1 face) to 4.4 min (at most 112 atoms, 8 faces) on 16 vCPUs (AMD EPYC), summing to 10 min.", "r²SCAN relaxation in a fixed cell, 4 runs (cell with vacuum): from 71 s (36 atoms, 33 k-points, 6 steps) to 4.3 min (72 atoms, 22 k-points, 7 steps) on 16 vCPUs (Intel Xeon), summing to 10 min.", "r²SCAN single point, 7 runs: from 41 s (36 atoms, 80 k-points, cell with vacuum) to 2.7 min (72 atoms, 48 k-points, cell with vacuum) on 16 vCPUs (Intel Xeon), summing to 11 min.", "Together these used 8.2 vCPU-hours.", "These runs were for 4 cuts of its faces together."]}}